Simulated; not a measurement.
{"formula": "TbTiGe", "space_group": "I4/mmm", "property": "orbital make-up of the electronic states", "method": {"name": "r²SCAN, with Löwdin's projections of the states", "program": "our DFT code", "known_error": "In our tests on 61 crystals, our DFT code and VASP agreed within 0.05 eV on a centre and 1 point on a share nine times in ten, but another choice of orbitals often changes a share by 10 to 60% of itself, and typically moves a centre by 0.1 eV, or by 0.3 for an early metal's d and 0.7 for a metal's p."}, "notes": ["Our DFT code projects the states on free atoms' orbitals, made orthogonal by Löwdin's method, and our own script averages over energy, so counts and shares are approximate.", "A shell's centre is the mean energy of the middle 80% of its filled states, over all its element's atoms, and its marks are the means around their 10% and 90% points. Its count includes its share of the bonds, so a formally empty shell has one too.", "Energies are from the Fermi level, and states are counted down to −17 eV. A shell may have gaps between its marks, so its centre is a mean and needn't be a level. Weight in a distant band can pull a mark far out, and the centre too.", "Densities of states are of both spins, and are converged to about 5%, except beside narrow peaks and in dips. Those at the Fermi level are averaged over about 0.1 eV, so beside a steep edge they take in its tail.", "The rest of the states lies in shells that aren't named, such as most elements' outer s, or in no orbital, as between the atoms. Most metals' empty p shells aren't projected on, so their neighbours' counts and shares take in part of that weight.", "The d shell of Tb is wide enough to take in part of the neighbours' states, so its weight in the filled states and at the Fermi level can be too high.", "The remaining notes are on the crystal's structure and ground state.", "Tb is calculated as trivalent, with its 4f electrons held in the core, so their moment and levels are left out. Its PAW file is pslibrary's, regenerated with an added f projector that was set by agreement with VASP.", "r²SCAN can give a metal moments that are too large, or that the real one lacks, and can choose the wrong order."], "structure": {"cell": {"a": 4.062, "c": 15.448}, "sites": [["Tb", "4e", 0, 0, 0.1744], ["Ti", "4c", 0, 0.5, 0], ["Ge", "4e", 0, 0, 0.3779]], "relaxed_in": "r²SCAN", "starting_structure": "a calculated one from the Materials Project"}, "values": {"filled_shells": {"Tb 5d": {"electrons_per_atom": 2.2, "centre_eV": -1.84, "lower_mark_eV": -6.2, "upper_mark_eV": -0.4}, "Ti 3d": {"electrons_per_atom": 2.8, "centre_eV": -1.45, "lower_mark_eV": -3.6, "upper_mark_eV": -0.4}, "Ge 4s": {"electrons_per_atom": 1.4, "centre_eV": -8.57, "lower_mark_eV": -9.3, "upper_mark_eV": -6.8}, "Ge 4p": {"electrons_per_atom": 3.3, "centre_eV": -2.34, "lower_mark_eV": -3.9, "upper_mark_eV": -1.1}}, "states_at_the_fermi_level_per_eV_per_atom": 0.45, "mean_states_per_eV_per_atom_in_ranges_from_the_fermi_level": {"−1.5 to 0 eV": 0.74, "−0.3 to 0 eV": 0.5, "0 to 0.3 eV": 0.37, "0 to 1.5 eV": 0.73}, "shares_at_the_fermi_level_percent": {"Ti 3d": 51, "Tb 5d": 33, "Ge 4p": 7, "the rest": 9}, "states_at_the_fermi_level_per_eV_per_atom_of_its_element": {"Tb 5d": 0.44, "Ti 3d": 0.69, "Ge 4s": 0.004, "Ge 4p": 0.091}}, "ground_state": {"method": "r²SCAN", "program": "our DFT code", "energy_above_hull_meV_per_atom": 0, "magnetic_order_without_4f_moments": "ferromagnetic"}, "notes_on_the_results": {"notes": ["Within 1.5 eV of the Fermi level the density of states, per eV and atom and averaged over about 0.1 eV, is highest (1.05) at +0.70 eV. Within 1.5 eV of the Fermi level it is lowest (0.35) at +0.20 eV."]}, "run_times": {"this_property": ["Our DFT code, r²SCAN single point with density of states (6 atoms, 9×9×9 k-mesh, 17×17×17 k-mesh for the density of states, spin-polarised): 38 s on 16 vCPUs (AMD EPYC)."]}}